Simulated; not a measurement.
{"formula": "Fr3LaF6", "space_group": "C2/m", "property": "band gap", "method": {"name": "HSE06, without phonons or spin–orbit coupling, but for the values that name the coupling", "program": "dft"}, "notes": ["The change that spin–orbit coupling makes to the gap is from HSE06 made self-consistent with it.", "The remaining notes are on the crystal's structure and ground state.", "Nearly all the compounds of Fr from which the hull is built are copies of like elements' compounds, so a missing competing phase is likelier than usual."], "values": {"band_gap_eV": 7.06, "gap_type": "direct", "valence_top_at": "Γ", "conduction_bottom_at": "Γ", "least_direct_gap_eV": 7.06, "band_gap_with_spin_orbit_eV": 6.74, "least_direct_gap_with_spin_orbit_eV": 6.74}, "structure": {"cell": {"a": 12.303, "b": 7.14, "c": 7.366, "beta": 123.88}, "sites": [["Fr", "2a", 0, 0, 0], ["Fr", "4i", 0.2452, 0, 0.7292], ["La", "2d", 0, 0.5, 0.5], ["F", "4i", 0.2903, 0, 0.1797], ["F", "8j", 0.0677, 0.2726, 0.3559]], "relaxed_in": "r²SCAN", "starting_structure": "a guess, made by putting other elements into another crystal's structure, with its cell estimated from like compounds, by learned potentials and a fit to DFT's volumes"}, "ground_state": {"method": "r²SCAN", "program": "dft", "energy_above_hull_meV_per_atom": 21, "band_gap_eV": 5.96, "band_gap_with_spin_orbit_eV": 5.72, "magnetic_order": "none"}, "notes_on_the_results": {"on_the_method": {"known_error": "In our tests on 19 halides to which it gave over 6 eV, HSE06 was 2 eV narrower than the measured gap on average."}}, "run_times": {"this_property": ["HSE06 single point with band energies (10 atoms, 3×3×3 k-mesh, bands at 5 k-points): 17 s on 16 vCPUs (Intel Xeon).", "HSE06 single point (10 atoms, 16 k-points): 12 s on 16 vCPUs (Intel Xeon).", "HSE06+SOC single point (10 atoms, 16 k-points): 3.2 min on 32 vCPUs (Intel Xeon).", "Together these used 1.8 vCPU-hours."]}}